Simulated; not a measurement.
{"formula": "La2H4Po", "space_group": "R-3m", "property": "orbital make-up of the electronic states", "method": {"name": "r²SCAN, with Löwdin's projections of the states", "program": "our DFT code", "known_error": "In our tests on 61 crystals, our DFT code and VASP agreed within 0.05 eV on a centre and 1 point on a share nine times in ten, but another choice of orbitals often changes a share by 10 to 60% of itself, and typically moves a centre by 0.1 eV, or by 0.3 for an early metal's d and 0.7 for a metal's p."}, "notes": ["Our DFT code projects the states on free atoms' orbitals, made orthogonal by Löwdin's method, and our own script averages over energy, so counts and shares are approximate.", "A shell's centre is the mean energy of the middle 80% of its filled states, over all its element's atoms, and its marks are the means around their 10% and 90% points. Its count includes its share of the bonds, so a formally empty shell has one too.", "Energies are from the valence-band top, and states are counted down to −12 eV, or −17 for La 5d and Po 6p. A shell may have gaps between its marks, so its centre is a mean and needn't be a level. Weight in a distant band can pull a mark far out, and the centre too.", "The shares of the highest filled and the lowest empty state are means over any states that are degenerate with them. Those within 0.3 eV can differ, since a flatter band nearby can outweigh that state.", "The rest of the states lies in shells that aren't named, such as most elements' outer s, or in no orbital, as between the atoms. Most metals' empty p shells aren't projected on, so their neighbours' counts and shares take in part of that weight.", "The d shell of La is wide enough to take in part of the neighbours' states, so its weight in the filled states can be too high.", "The f shell of La is empty in the free atom, so its count is mixed in from other states, and its weight in the filled states depends much on the projection.", "r²SCAN puts the empty f levels of La too low, so their share of the lowest empty states can be too high.", "These states are calculated without spin–orbit coupling, which would split Po 6p.", "The remaining notes are on the crystal's structure and ground state.", "Nearly all the compounds of Po from which the hull is built are copies of like elements' compounds, so a missing competing phase is likelier than usual.", "Without spin–orbit coupling, the gap in r²SCAN of a compound of Pb, Bi or Po can be far wider than the real one, as it is in PbTe and Bi₂Te₃.", "With spin–orbit coupling a gap in r²SCAN is usually too narrow, so it needn't be nearer the real one than the gap without."], "structure": {"cell": {"a": 4.146, "c": 24.352}, "sites": [["La", "6c", 0, 0, 0.2371], ["H", "6c", 0, 0, 0.1369], ["H", "6c", 0, 0, 0.4361], ["Po", "3a", 0, 0, 0]], "relaxed_in": "r²SCAN", "starting_structure": "a guess, made by putting other elements into another crystal's structure, with its cell estimated from like compounds, by learned potentials and a fit to DFT's volumes"}, "values": {"filled_shells": {"La 5d": {"electrons_per_atom": 1.9, "centre_eV": -2.52, "lower_mark_eV": -5.7, "upper_mark_eV": -1.0}, "La 4f": {"electrons_per_atom": 0.2, "centre_eV": -1.68, "lower_mark_eV": -3.0, "upper_mark_eV": -0.5}, "H 1s": {"electrons_per_atom": 1.2, "centre_eV": -2.81, "lower_mark_eV": -4.1, "upper_mark_eV": -1.6}, "Po 6p": {"electrons_per_atom": 4.4, "centre_eV": -1.57, "lower_mark_eV": -3.2, "upper_mark_eV": -0.4}}, "shares_within_0.3_eV_of_the_valence_band_top_percent": {"Po 6p": 68, "La 5d": 23, "La 4f": 5, "H 1s": 3, "the rest": 1}, "shares_within_0.3_eV_of_the_conduction_band_bottom_percent": {"La 5d": 62, "La 4f": 27, "Po 6p": 4, "H 1s": 2, "the rest": 5}, "shares_of_the_highest_filled_state_percent": {"Po 6p": 63, "La 5d": 21, "La 4f": 8, "H 1s": 7, "the rest": 1}, "shares_of_the_lowest_empty_state_percent": {"La 5d": 81, "La 4f": 14, "H 1s": 1, "the rest": 4}}, "ground_state": {"method": "r²SCAN", "program": "our DFT code", "energy_above_hull_meV_per_atom": 2, "magnetic_order": "none"}, "run_times": {"this_property": ["Our DFT code, r²SCAN single point with density of states (7 atoms, 7×7×7 k-mesh, 16×16×16 k-mesh for the density of states): 19 s on 16 vCPUs (Intel Xeon)."]}}